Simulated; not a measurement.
{"material": "I4₁/amd HfSiO₄(101) on P6₃/mmc Co(0001)", "what": "A dielectric film's permittivity, and the inverse capacitance of its ideal interface, calculated in r²SCAN+rVV10", "check_against_measurements": "The interface capacitance from this method failed its check against measurements, so it is only an ideal, abrupt interface's and shouldn't be taken for a real device's. On six measured capacitors it did worse than guessing, being about 60 m²/F too low for two of amorphous Al₂O₃, for which sapphire stood in, and from 7 too low to 9 too high for the others. The permittivities were far better than guessing, but also missed the bars that were set beforehand: the static one through a few crystals with soft modes, and the electronic one narrowly.", "cell": {"method": "Both lattices are from r²SCAN+rVV10 in VASP, and the electrode is strained to fit the film. This is the pair's smallest fit, whose faces needn't be those that would grow. The learned potential PET-MAD, with D3's dispersion, relaxed 32 placings and chose the endings and how the two lie. The potential has no spin, so it held the electrode rigid, with stand-ins for any Fe or Co. r²SCAN+rVV10 in our DFT code then relaxed the stack to 0.01 eV/Å, within any symmetry that it nearly had, and with the electrode's last 3 Å held where that potential left it. In DFT the electrode started as a ferromagnet. It wasn't searched for unstable modes, and nothing tests whether the two would react.", "film": {"bulk_lattice_lengths_A": [6.557, 6.557, 5.963], "atoms": 120, "thickness_between_outer_atoms_A": 20.7, "plane_at_the_interface_before_relaxing": "4 O and 2 Hf"}, "electrode": {"bulk_lattice_lengths_A": [2.466, 2.466, 4.003], "atoms": 66, "thickness_between_outer_atoms_A": 10.4, "plane_at_the_interface_before_relaxing": "11 Co", "strain_in_the_plane": "+2.8% and −2.5%"}, "shortest_distance_across": "2.03 Å, from the electrode's Co to the film's O"}, "definitions": "The permittivity is along the film's normal. For a film of thickness t, 1/C per area is t/(ε ε₀) plus this one interface's inverse capacitance, and a capacitor's other interface adds its own. t counts from where the film would begin if all its atoms had the density of its middle, and each Å by which that plane is moved into the film adds 11.29/ε m²/F. A negative value only means that the film acts thinner than t. The added oxide thickness is the same quantity in Å of SiO₂. The electrode's imperfect screening is included. A small part of that, the Fermi level's rise within its bands, was worked out from its levels outside the program. Here t counts from 1.04 Å above the electrode's highest atom. Our DFT code's own output counts t from the input's dielectric_boundary, midway between the two sides, and lacks that small part, so it prints another value.", "with_relaxed_ions": {"method": "r²SCAN+rVV10, on 4×3 k-points with 0.15 eV of Gaussian smearing. A charged sheet over the film draws in 3×10¹² electrons per cm², and the values come from a straight line through the potential's change in the film. The ions relax in its field, at 0 K, with the film free along its normal and in shear but clamped in its plane. Constant forces cancel those that the first relaxation left.", "program": "Our DFT code (PAW, 500 eV)", "known_error": "The permittivity was a median of 4% from measurements at room temperature, on 39 crystals, but four of the five measured above 30 came out 18 to 110% too high. The inverse capacitance failed its check, and in trials on about 40 stacks a thicker film, a tighter relaxation or an electrode's finer k-mesh moved it by up to 0.8 m²/F, but for one that then fell into another structure.", "moment_of_the_cell_bohr_magnetons": 118.0, "errors_from_the_lines_bend_and_any_leak_alone": {"permittivity": 0.04, "inverse_capacitance_m2_per_F": 0.04}, "static_permittivity": 11.6, "inverse_interface_capacitance_m2_per_F": 0.1, "added_oxide_thickness_A": 0.0}, "with_frozen_ions": {"method": "r²SCAN+rVV10, on 4×3 k-points with 0.15 eV of Gaussian smearing. A charged sheet over the film draws in 3×10¹² electrons per cm², and the values come from a straight line through the potential's change in the film. The ions are frozen.", "program": "Our DFT code (PAW, 500 eV)", "known_error": "The permittivity was 5% too high on average, against 36 measured crystals. This inverse capacitance wasn't compared with measurements. A k-mesh twice as fine moved it by up to 0.3 m²/F on ten electrodes. VASP repeated it within 0.5 on five of the six stacks that had a value in both codes.", "moment_of_the_cell_bohr_magnetons": 118.0, "errors_from_the_lines_bend_and_any_leak_alone": {"permittivity": 0.002, "inverse_capacitance_m2_per_F": 0.02}, "electronic_permittivity": 3.77, "inverse_interface_capacitance_m2_per_F": 0.4, "added_oxide_thickness_A": 0.1}, "bulk_crystal": {"method": "The dielectric response of the film's bulk crystal in r²SCAN+rVV10, along the film's normal, at 0 K and in a fixed cell", "program": "our DFT code", "known_error": "Against measurements, the electronic value was 5% too high on average (41 crystals). The static one was a median of 5% off (43), but up to 60% too high where a mode is soft, and over three times too high in rutile.", "pressure_at_this_lattice_GPa": 0.7, "static_permittivity": 11.4, "electronic_permittivity": 3.77}, "structure": {"about": "As relaxed above. The first 120 atoms are the film's.", "cell_in_the_plane_A": [[-3.9, 5.271], [-7.125, -5.271]], "symbols": "Hf O O O O Si Si O O O O Hf Hf O O O O Si Si O O O O Hf Hf O O O O Si Si O O O O Hf Hf O O O O Si Si O O O O Hf Hf O O O O Si Si O O O O Hf Hf O O O O Si Si O O O O Hf Hf O O O O Si Si O O O O Hf Hf O O O O Si Si O O O O Hf Hf O O O O Si Si O O O O Hf Hf O O O O Si Si O O O O Hf Co Co Co Co Co Co Co Co Co Co Co Co Co Co Co Co Co Co Co Co Co Co Co Co Co Co Co Co Co Co Co Co Co Co Co Co Co Co Co Co Co Co Co Co Co Co Co Co Co Co Co Co Co Co Co Co Co Co Co Co Co Co Co Co Co Co", "positions_A": "-7.77 -1.71 38.63; -9.14 -0.26 38.80; -6.79 -3.44 38.80; -2.27 2.36 38.33; -6.21 -0.55 37.98; -4.87 0.44 38.05; -2.19 2.42 36.75; -7.98 -1.86 36.61; -4.74 0.54 36.38; -3.46 3.00 35.94; -2.00 1.04 35.94; -6.46 -0.74 35.65; -3.76 1.26 34.58; -6.80 -2.50 34.23; -8.24 -0.55 34.23; -5.48 -0.01 33.98; -2.30 2.34 33.49; -8.12 -1.96 33.46; -5.35 0.08 32.36; -4.06 1.04 32.33; -7.98 -1.87 31.84; -1.15 0.62 31.57; -3.61 3.94 31.57; -2.60 2.11 31.26; -6.98 -1.12 30.15; -2.91 0.38 29.84; -4.36 2.33 29.84; -1.60 2.86 29.55; -5.52 -0.04 29.07; -4.22 0.92 29.05; -8.59 -2.31 27.94; -7.28 -1.35 27.92; -4.07 1.03 27.44; -2.76 3.51 27.15; -1.32 1.56 27.15; -5.83 -0.27 26.84; -3.07 1.77 25.73; -6.14 -2.01 25.42; -7.57 -0.06 25.41; -4.81 0.47 25.15; -1.62 2.85 24.65; -7.44 -1.47 24.63; -4.69 0.57 23.53; -3.39 1.55 23.49; -7.32 -1.38 23.00; -0.50 1.11 22.77; -2.94 4.43 22.75; -1.93 2.61 22.41; -6.30 -0.63 21.34; -2.22 0.89 21.03; -3.64 2.87 20.97; -8.04 -1.96 20.64; -4.82 0.51 20.37; -3.49 1.45 20.20; -7.89 -1.80 19.03; -6.60 -0.80 19.11; -3.37 1.45 18.60; -9.16 -1.19 18.24; -7.60 -3.13 18.13; -5.09 0.28 18.24; -6.15 3.57 38.63; -3.63 -0.26 38.80; -5.18 1.83 38.80; -7.78 2.36 38.33; -0.70 -0.55 37.98; -10.38 0.44 38.05; -3.80 -2.85 36.75; -2.47 -1.86 36.61; -6.35 -4.73 36.38; -5.07 -2.27 35.94; -7.52 1.04 35.94; -0.94 -0.74 35.65; -5.37 -4.01 34.58; -5.19 2.77 34.23; -2.73 -0.55 34.23; 0.03 -0.01 33.98; -7.81 2.34 33.49; -2.60 -1.96 33.46; -3.74 5.35 32.36; -5.67 -4.23 32.33; -2.47 -1.87 31.84; -6.67 0.62 31.57; -5.22 -1.33 31.57; -4.22 -3.16 31.26; -1.46 -1.12 30.15; -8.43 0.38 29.84; -5.97 -2.94 29.84; -3.21 -2.42 29.55; -3.91 5.23 29.07; -5.83 -4.35 29.05; -3.07 -2.31 27.94; -1.77 -1.35 27.92; -5.69 -4.25 27.44; -4.38 -1.77 27.15; -6.83 1.55 27.15; -0.32 -0.27 26.84; -4.68 -3.50 25.73; -4.53 3.26 25.42; -2.06 -0.06 25.41; -6.43 -4.80 25.15; -7.13 2.85 24.65; -1.93 -1.47 24.63; -6.30 -4.70 23.53; -5.00 -3.73 23.49; -1.80 -1.38 23.01; -6.01 1.11 22.77; -4.56 -0.84 22.76; -7.44 2.61 22.41; -0.80 -0.62 21.34; -7.74 0.88 21.02; -5.26 -2.42 20.99; -2.54 -1.92 20.67; -10.35 0.51 20.35; -9.01 1.44 20.19; -2.43 -1.79 19.04; -1.12 -0.79 19.06; -5.01 -3.81 18.59; -3.75 -1.25 18.28; -6.01 2.10 18.26; -10.58 0.25 18.21; -8.09 -2.44 6.00; -6.64 -2.60 8.00; -8.00 -2.40 10.02; -6.63 -2.58 12.03; -7.94 -2.38 14.22; -6.63 -2.59 16.19; -7.86 -0.04 6.00; -6.41 -0.20 8.00; -7.78 0.00 10.06; -6.36 -0.20 12.04; -7.81 0.02 14.02; -6.44 -0.20 15.87; -6.03 -3.88 6.00; -8.47 1.23 8.00; -5.94 -3.84 10.06; -8.44 1.26 12.02; -5.86 -3.77 14.06; -8.47 1.30 16.11; -5.56 0.92 6.00; -4.11 0.76 8.00; -5.48 0.95 10.05; -4.08 0.78 12.02; -5.48 1.00 14.02; -4.00 0.83 15.80; -7.63 2.35 6.00; -6.17 2.19 8.00; -7.54 2.39 10.03; -6.17 2.21 12.00; -7.45 2.40 14.22; -6.06 2.15 16.23; -5.79 -1.48 6.00; -4.34 -1.64 8.00; -5.71 -1.45 10.06; -4.32 -1.64 12.02; -5.64 -1.45 14.09; -4.26 -1.53 16.18; -3.26 1.87 6.00; -1.81 1.71 8.00; -3.18 1.91 10.03; -1.78 1.75 11.95; -3.09 1.95 14.02; -1.76 1.70 16.41; -5.33 3.31 6.00; -3.88 3.15 8.00; -5.25 3.34 10.03; -3.86 3.16 11.99; -5.19 3.37 14.03; -3.85 3.19 15.94; -3.50 -0.52 6.00; -2.04 -0.68 8.00; -3.42 -0.49 10.05; -2.01 -0.67 11.99; -3.42 -0.52 13.98; -2.00 -0.64 15.88; -10.16 -1.00 6.00; -8.70 -1.16 8.00; -10.07 -0.97 10.05; -8.65 -1.16 12.01; -10.00 -0.95 13.98; -8.76 -1.08 16.08; -1.20 0.44 6.00; -6.87 -4.99 8.00; -1.11 0.47 10.03; -6.84 -4.98 12.02; -1.18 0.56 13.96; -6.93 -4.97 15.73"}, "run_times": ["structure search with the learned potential PET-MAD and D3 (186 atoms): 527 s on 16 vCPUs (AMD EPYC).", "r²SCAN+rVV10 relaxation of the stack in our DFT code (186 atoms): 3,699 s on 32 vCPUs (AMD EPYC).", "r²SCAN+rVV10 gating of the stack with frozen ions in our DFT code (186 atoms): 2,039 s on 60 vCPUs (Intel Xeon).", "r²SCAN+rVV10 gating of the stack with relaxed ions in our DFT code (186 atoms): 7,660 s on 60 vCPUs (Intel Xeon).", "r²SCAN+rVV10 dielectric response of the bulk crystal in our DFT code (12 atoms): 65 s on 16 vCPUs (AMD EPYC)."]}